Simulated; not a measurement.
{"material": "amorphous SiO₂/largely crystalline HfO₂ with an oxide layer of 50% Sr and 50% Ti", "family": "dipole layers between amorphous silica and largely crystalline hafnia", "design": {"dopant": "Sr", "codopant": "Ti", "share": 50}, "added_cations_1e14_per_cm2": {"Sr": 3.63, "Ti": 3.63}, "method": "Learned potentials made this structure. NEP89 quenched the two films, and PET-MAD relaxed them, and then, with every mass set to 25 u, melted the middle of the stack at 5000 K, held it at 3200 K for 4.5 ps, cooled it to 1400 K in 9 ps and then to 100 K, and relaxed it. r²SCAN at 500 eV (PAW, Γ point, dipole correction) then relaxed it for up to 12 steps, towards 0.12 eV/Å. Atoms tagged 0 stayed where the potentials put them, and those tagged 2 moved as one body. The undoped stacks' and crystalline oxides' values were calculated beforehand in the DFT code, with the same PAW files. A threshold shift is the vacuum step of a blank, which is the same stack with a layer of HfO₂, less this stack's.", "check_against_measurements": "This method missed its check: for six elements, differences between mean shifts were 0.32 V off, where 0.25 was allowed and predicting no change gives 0.44. That supports a large change's direction, and not its size. The other quantities are unchecked. Measured with Sr alone, in other stacks: the most negative of five caps of unknown dose (Kirsch et al., Applied Physics Letters, 2008), whose shifts were 0.25 to 0.6 V in size (Sivasubramani et al., VLSI Symposium 2007). Measured with Ti alone, in other stacks: about +0.25 V for 1 nm of its oxide (Maeng et al., Applied Physics Letters 96, 082905, 2010).", "limits": "There is no silicon channel, gate metal or fixed charge, and the layer was put at the interface by hand. The potentials have no explicit long-range electrostatics. PET-MAD's energies favour large dipoles more than r²SCAN's do, so it probably exaggerates differences between layers. The slab's free faces can set its gap. The melt's height is fixed by an assumed volume for each oxide, which the added thickness mostly repeats.", "note": "This is one small glass. Its step scatters from glass to glass by 0.6 to 1.2 V, depending on the layer, so only the mean of many is a prediction. A state's shares are as the DFT code divides it among the atoms, and another division would give other shares.", "zero_of_the_shifts": "The blank only adds HfO₂ to HfO₂, which should shift nothing, yet its vacuum step lies 0.26 ± 0.05 V from that of the stack with no layer, for an unknown cause. So the zero of these shifts is unsure by about that much, and those from the blank were mostly more negative than the measured ones.", "threshold_shift_of_all_cells_V": {"mean": -0.597, "standard_error": 0.075, "cells": 128, "mean_from_the_stack_with_no_layer": -0.332}, "r2SCAN": {"vacuum_step_hafnia_less_silica_eV": -1.082, "slab_gap_eV": 3.485, "highest_filled_state_shares": {"O": 0.94, "Si": 0.04, "Hf": 0.01, "Sr": 0.01, "Ti": 0.0}, "lowest_empty_state_shares": {"O": 0.22, "Si": 0.02, "Hf": 0.0, "Sr": 0.0, "Ti": 0.76}, "threshold_shift_V": -0.478, "largest_force_left_eV_per_angstrom": 0.085, "dopants": {"Sr": {"effective_coordination_number": 4.59, "oxygen_bond_angstrom": 2.535, "share_of_its_oxygens_on_Si": 0.12, "share_of_its_oxygens_on_Hf": 0.69}, "Ti": {"effective_coordination_number": 3.89, "oxygen_bond_angstrom": 1.829, "share_of_its_oxygens_on_Si": 0.56, "share_of_its_oxygens_on_Hf": 0.25}}, "Si_O_Si_bridges": 42, "oxygens_on_one_Si": 12, "O_O_bonds": 0}, "structure_from_the_learned_potentials": {"cell_angstrom": [10.5, 10.5, 29.0], "elements": "O O Si O O O O Si Si O O Si O O O Si O O Si Si Si O O Si O O O Si O O Si Si O O O O O Si Si O O O Si Si O O Si O O Si O O O O O O O O O Si O Si Si O O O O Si Si O O Si O Hf O Hf O Hf Hf O O Hf Hf O O O O Hf O O O O O O O Hf O Hf O Hf O Hf O O Hf O O Hf O O O Hf O Hf O O O O O Hf O O O Hf O O O O Hf Hf O Hf Hf Hf O O O Hf O O O O O Hf Sr O Sr O O O Ti O Ti O O Sr Ti Ti Sr O O O O O", "tags": "01110100010100111001001000001100110001001010111011101010000110101111011111221112112122221122211211111212211122222222111112111212122112122221122211111111111111111111", "positions_angstrom": [[2.293, 9.936, 7.196], [7.588, 0.125, 10.384], [3.127, 5.424, 12.515], [10.106, 4.67, 11.267], [10.026, 10.475, 7.402], [9.864, 7.186, 12.0], [7.614, 9.796, 6.093], [3.198, 8.731, 6.602], [0.568, 2.601, 8.67], [5.134, 1.764, 17.647], [9.346, 1.275, 5.305], [3.754, 1.203, 10.795], [1.461, 1.271, 8.677], [9.196, 4.045, 5.436], [8.01, 3.266, 11.598], [6.409, 6.376, 9.763], [7.673, 5.809, 12.541], [6.15, 9.936, 8.248], [1.002, 10.329, 8.096], [6.969, 4.473, 11.931], [3.392, 6.002, 7.478], [3.493, 7.612, 7.755], [5.903, 3.903, 13.0], [0.441, 7.893, 5.802], [5.853, 1.203, 6.287], [0.282, 7.858, 7.443], [1.754, 5.787, 7.545], [6.083, 5.442, 6.744], [7.838, 7.006, 10.238], [2.352, 8.054, 11.15], [0.398, 6.431, 8.254], [9.341, 2.633, 6.225], [6.236, 4.952, 10.55], [3.706, 2.451, 9.784], [2.081, 8.043, 5.53], [0.166, 2.857, 7.128], [4.703, 9.292, 6.12], [3.112, 3.935, 9.652], [6.062, 10.117, 6.632], [10.09, 9.16, 5.221], [5.036, 2.957, 15.312], [6.029, 2.026, 8.748], [5.127, 4.294, 14.392], [9.2, 10.286, 5.996], [0.801, 9.415, 9.426], [1.542, 3.758, 9.281], [1.719, 9.472, 10.735], [9.614, 5.577, 7.658], [7.626, 8.502, 12.46], [4.334, 1.718, 16.167], [9.803, 2.564, 9.699], [6.267, 6.156, 8.187], [3.3, 4.698, 11.08], [4.55, 5.86, 6.277], [3.097, 10.283, 10.328], [10.116, 6.56, 5.29], [7.469, 5.895, 5.971], [5.995, 3.833, 6.748], [8.076, 2.392, 7.205], [6.363, 0.577, 9.452], [1.072, 4.715, 17.947], [9.087, 5.544, 6.082], [9.583, 3.152, 11.208], [3.85, 4.76, 8.448], [0.999, 10.163, 11.994], [1.538, 5.843, 12.543], [5.251, 7.435, 10.194], [0.358, 6.069, 11.395], [6.465, 2.39, 7.23], [10.441, 2.315, 12.29], [0.625, 6.49, 9.834], [8.242, 7.173, 11.833], [6.395, 4.612, 20.014], [7.891, 0.603, 19.64], [4.563, 0.502, 21.77], [8.055, 1.764, 23.349], [1.454, 10.15, 17.797], [0.959, 6.141, 19.557], [2.579, 3.389, 18.441], [6.301, 2.915, 23.778], [9.778, 7.317, 19.898], [6.129, 8.529, 18.31], [9.801, 4.35, 22.246], [9.787, 4.611, 20.044], [4.562, 5.752, 21.764], [9.808, 0.474, 23.723], [1.051, 0.508, 21.765], [4.557, 7.012, 23.346], [4.611, 0.33, 15.482], [7.111, 7.573, 16.795], [9.81, 8.165, 23.776], [8.058, 8.48, 21.963], [4.56, 8.479, 21.957], [6.238, 9.77, 20.139], [9.695, 0.149, 16.12], [4.556, 1.764, 23.349], [2.721, 4.614, 20.1], [4.509, 5.937, 19.559], [6.429, 7.119, 19.703], [6.281, 3.278, 18.471], [2.804, 9.84, 20.138], [1.052, 1.765, 23.348], [7.555, 10.031, 18.0], [1.052, 3.232, 21.956], [1.054, 7.015, 23.343], [9.067, 6.069, 15.365], [3.025, 1.652, 12.16], [9.587, 3.716, 17.934], [6.311, 0.474, 23.72], [4.555, 3.226, 21.954], [2.804, 5.722, 23.708], [9.808, 9.602, 22.249], [8.05, 5.758, 21.765], [2.803, 4.345, 22.244], [8.052, 3.231, 21.958], [1.046, 5.755, 21.763], [10.088, 2.908, 16.202], [2.775, 7.093, 19.666], [8.32, 2.349, 18.719], [2.757, 8.357, 17.881], [6.17, 1.81, 19.914], [2.805, 8.162, 23.774], [2.95, 1.84, 19.651], [4.555, 0.565, 19.596], [0.98, 7.311, 17.866], [6.306, 5.723, 23.722], [4.569, 7.173, 17.946], [6.305, 8.164, 23.779], [0.738, 1.232, 16.399], [6.31, 9.598, 22.252], [8.063, 0.507, 21.767], [1.21, 0.536, 19.619], [8.231, 6.145, 19.795], [6.304, 4.349, 22.248], [4.47, 9.69, 18.107], [9.802, 2.916, 23.776], [2.805, 0.473, 23.716], [8.056, 7.012, 23.35], [2.804, 2.914, 23.774], [4.45, 4.338, 18.227], [0.682, 2.18, 18.473], [1.057, 8.482, 21.952], [9.801, 5.724, 23.718], [2.808, 9.598, 22.249], [7.748, 1.434, 15.572], [9.805, 10.304, 19.944], [1.103, 6.079, 15.682], [8.701, 5.634, 17.92], [2.762, 7.884, 15.99], [4.083, 6.735, 12.681], [1.333, 1.246, 12.812], [5.321, 0.715, 10.77], [7.593, 5.817, 16.197], [2.829, 2.258, 16.658], [5.922, 5.496, 15.125], [9.552, 8.706, 17.462], [6.776, 10.129, 12.086], [4.18, 8.103, 11.467], [4.805, 8.446, 14.905], [7.202, 0.614, 13.376], [4.999, 9.287, 12.514], [3.544, 4.625, 13.889], [7.428, 3.859, 16.881], [1.445, 1.079, 14.538]]}, "structure_after_r2SCAN": {"cell_angstrom": [10.5, 10.5, 29.0], "elements": "O O Si O O O O Si Si O O Si O O O Si O O Si Si Si O O Si O O O Si O O Si Si O O O O O Si Si O O O Si Si O O Si O O Si O O O O O O O O O Si O Si Si O O O O Si Si O O Si O Hf O Hf O Hf Hf O O Hf Hf O O O O Hf O O O O O O O Hf O Hf O Hf O Hf O O Hf O O Hf O O O Hf O Hf O O O O O Hf O O O Hf O O O O Hf Hf O Hf Hf Hf O O O Hf O O O O O Hf Sr O Sr O O O Ti O Ti O O Sr Ti Ti Sr O O O O O", "tags": "01110100010100111001001000001100110001001010111011101010000110101111011111221112112122221122211211111212211122222222111112111212122112122221122211111111111111111111", "positions_angstrom": [[2.293, 9.936, 7.196], [7.542, 0.094, 10.401], [3.0, 5.386, 12.469], [9.966, 4.655, 11.184], [10.026, 10.475, 7.402], [9.742, 7.11, 12.037], [7.614, 9.796, 6.093], [3.198, 8.731, 6.602], [0.568, 2.601, 8.67], [4.786, 1.534, 17.454], [9.346, 1.275, 5.305], [3.701, 1.177, 10.781], [1.461, 1.271, 8.677], [9.196, 4.045, 5.436], [7.915, 3.188, 11.532], [6.355, 6.32, 9.767], [7.527, 5.698, 12.531], [6.15, 9.936, 8.248], [1.002, 10.329, 8.096], [6.847, 4.365, 11.881], [3.392, 6.002, 7.478], [3.493, 7.612, 7.755], [5.744, 3.752, 12.891], [0.441, 7.893, 5.802], [5.853, 1.203, 6.287], [0.282, 7.858, 7.443], [1.754, 5.787, 7.545], [6.083, 5.442, 6.744], [7.768, 6.944, 10.271], [2.275, 8.029, 11.138], [0.398, 6.431, 8.254], [9.341, 2.633, 6.225], [6.152, 4.874, 10.493], [3.684, 2.441, 9.782], [2.081, 8.043, 5.53], [0.166, 2.857, 7.128], [4.703, 9.292, 6.12], [3.097, 3.926, 9.63], [6.062, 10.117, 6.632], [10.09, 9.16, 5.221], [4.756, 2.754, 15.155], [6.029, 2.026, 8.748], [4.91, 4.093, 14.262], [9.2, 10.286, 5.996], [0.771, 9.388, 9.389], [1.524, 3.763, 9.273], [1.67, 9.449, 10.704], [9.614, 5.577, 7.658], [7.496, 8.403, 12.505], [3.989, 1.528, 15.979], [9.778, 2.53, 9.66], [6.267, 6.156, 8.187], [3.249, 4.726, 11.027], [4.55, 5.86, 6.277], [3.039, 10.266, 10.297], [10.116, 6.56, 5.29], [7.469, 5.895, 5.971], [5.995, 3.833, 6.748], [8.076, 2.392, 7.205], [6.338, 0.572, 9.456], [0.687, 4.49, 17.737], [9.087, 5.544, 6.082], [9.492, 3.121, 11.154], [3.85, 4.76, 8.448], [0.888, 10.144, 11.916], [1.412, 5.781, 12.498], [5.18, 7.357, 10.185], [0.234, 6.033, 11.364], [6.465, 2.39, 7.23], [10.373, 2.334, 12.25], [0.566, 6.497, 9.836], [8.12, 7.08, 11.876], [6.009, 4.387, 19.811], [7.506, 0.367, 19.435], [4.16, 0.261, 21.558], [7.652, 1.523, 23.137], [1.095, 9.943, 17.602], [0.57, 5.912, 19.352], [2.186, 3.168, 18.249], [5.898, 2.674, 23.566], [9.392, 7.085, 19.728], [5.742, 8.311, 18.142], [9.398, 4.109, 22.035], [9.386, 4.366, 19.837], [4.159, 5.511, 21.553], [9.404, 0.233, 23.511], [0.648, 0.267, 21.554], [4.154, 6.771, 23.134], [4.242, 0.152, 15.267], [6.764, 7.377, 16.636], [9.407, 7.924, 23.564], [7.655, 8.239, 21.751], [4.156, 8.238, 21.746], [5.847, 9.538, 19.923], [9.378, -0.106, 15.91], [4.152, 1.523, 23.137], [2.318, 4.383, 19.896], [4.122, 5.705, 19.358], [6.051, 6.89, 19.517], [5.901, 3.05, 18.296], [2.411, 9.605, 19.921], [0.649, 1.524, 23.136], [7.161, 9.827, 17.776], [0.648, 2.991, 21.745], [0.651, 6.774, 23.131], [8.758, 5.947, 15.205], [2.957, 1.609, 12.141], [9.207, 3.491, 17.746], [5.908, 0.233, 23.509], [4.151, 2.985, 21.742], [2.401, 5.481, 23.496], [9.404, 9.361, 22.038], [7.647, 5.517, 21.554], [2.4, 4.104, 22.032], [7.649, 2.99, 21.747], [0.643, 5.514, 21.551], [9.691, 2.648, 16.024], [2.387, 6.854, 19.467], [7.936, 2.087, 18.498], [2.373, 8.146, 17.712], [5.786, 1.587, 19.732], [2.402, 7.921, 23.562], [2.563, 1.607, 19.437], [4.164, 0.348, 19.394], [0.596, 7.1, 17.673], [5.902, 5.482, 23.51], [4.197, 6.955, 17.762], [5.902, 7.923, 23.568], [0.381, 1.003, 16.232], [5.907, 9.357, 22.04], [7.66, 0.266, 21.556], [0.82, 0.309, 19.42], [7.848, 5.924, 19.595], [5.9, 4.108, 22.037], [4.091, 9.476, 17.896], [9.399, 2.675, 23.564], [2.402, 0.232, 23.505], [7.653, 6.771, 23.138], [2.4, 2.673, 23.562], [4.069, 4.103, 18.045], [0.298, 1.961, 18.285], [0.654, 8.241, 21.74], [9.398, 5.483, 23.506], [2.405, 9.357, 22.037], [7.421, 1.218, 15.584], [9.409, 10.074, 19.725], [0.764, 5.921, 15.481], [8.397, 5.45, 17.729], [2.416, 7.703, 15.82], [3.951, 6.69, 12.692], [1.232, 1.213, 12.739], [5.265, 0.68, 10.743], [7.295, 5.643, 16.052], [2.495, 2.079, 16.472], [5.66, 5.301, 15.015], [9.156, 8.453, 17.219], [6.683, 10.044, 12.058], [4.1, 8.037, 11.443], [4.502, 8.286, 14.824], [7.052, 0.562, 13.326], [4.897, 9.236, 12.461], [3.355, 4.478, 13.771], [7.099, 3.681, 16.758], [1.222, 0.902, 14.436]]}, "run_times": ["melt and quench of 2 cells with the learned potential PET-MAD, 64 runs (164 atoms): 2,207 to 5,026 s each on 4 vCPUs (AMD EPYC, Intel Xeon).", "r²SCAN relaxation, 128 runs (164 atoms): 118 to 1,129 s each on 16 vCPUs (AMD EPYC, Intel Xeon).", "HSE06 single point, 4 runs (164 atoms): 443 to 894 s each on 16 vCPUs (AMD EPYC, Intel Xeon)."]}